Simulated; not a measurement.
{"formula": "C2H2BClF3N", "space_group": "P-1", "property": "effective masses", "method": {"name": "r²SCAN+rVV10 without spin–orbit coupling or phonons, as the bare bands' conductivity masses, averaged over each edge's carriers at 300 K", "program": "The DFT code and BoltzTraP2 26.3.1"}, "notes": ["A carrier's mass is the harmonic mean over directions.", "The distance to the next band is the least at one k-point, among the states within 0.1 eV of the edge.", "Values are capped at 50 mₑ. A heavier mass is only rough, and the interpolation's noise can make it far too light.", "Coordinates of k are in the reciprocal axes of the conventional cell.", "The remaining notes are on the crystal's structure and ground state.", "In a crystal of molecules, the gap in r²SCAN+rVV10 was typically 35 to 45% narrower than by G₀W₀ in our tests."], "structure": {"cell": {"a": 7.341, "b": 7.365, "c": 9.03, "alpha": 104.08, "beta": 90.4, "gamma": 90.66}, "sites": [["C", "2i", 0.139, 0.2342, 0.4724], ["C", "2i", 0.1874, 0.7604, 0.9449], ["C", "2i", 0.3058, 0.2123, 0.5508], ["C", "2i", 0.3569, 0.7357, 0.8637], ["H", "2i", 0.0408, 0.3059, 0.5562], ["H", "2i", 0.086, 0.0973, 0.4115], ["H", "2i", 0.4333, 0.6244, 0.8952], ["H", "2i", 0.4351, 0.8665, 0.8919], ["B", "2i", 0.1256, 0.2056, 0.8869], ["B", "2i", 0.3837, 0.8009, 0.2813], ["N", "2i", 0.0533, 0.78, 0.0101], ["N", "2i", 0.4383, 0.1966, 0.6133], ["Cl", "2i", 0.1833, 0.3698, 0.3377], ["Cl", "2i", 0.3133, 0.6739, 0.6634], ["F", "2i", 0.0944, 0.0559, 0.7629], ["F", "2i", 0.139, 0.3723, 0.8441], ["F", "2i", 0.2358, 0.8109, 0.3755], ["F", "2i", 0.27, 0.1755, 0.9745], ["F", "2i", 0.3895, 0.6346, 0.1715], ["F", "2i", 0.3975, 0.9551, 0.2213]], "relaxed_in": "r²SCAN+rVV10", "starting_structure": "a measured one from the Crystallography Open Database"}, "values": {"electron_mass_mₑ": 19, "electron_masses_by_direction_mₑ": {"at 7° from a": 8.8, "at 8° from c": 26, "at 2° from the normal to the ac plane": "over 50"}, "electron_density_of_states_mass_mₑ": 17, "effective_density_of_conduction_states_at_300_K_per_cm3": 1.8e+21, "conduction_bottom_at": "zone-boundary point k = (0, 0.5, 0)", "distance_to_the_next_conduction_band_eV": 0.0, "hole_mass_mₑ": 10, "hole_masses_by_direction_mₑ": {"along a": 3.8, "at 15° from [011]": 47, "at 3° from [01−1]": "over 50"}, "hole_density_of_states_mass_mₑ": 10, "effective_density_of_valence_states_at_300_K_per_cm3": 8.4e+20, "valence_top_at": "zone-boundary point k = (0, 0.5, 0)", "distance_to_the_next_valence_band_eV": 0.0}, "ground_state": {"method": "r²SCAN+rVV10", "program": "dft", "energy_above_hull_meV_per_atom": 206, "magnetic_order": "none"}, "notes_on_the_results": {"notes": ["Electrons, whose edge lies at the zone-boundary point k = (0, 0.5, 0): 8.83 mₑ at 7° from a, 26.3 at 8° from c and 180 at 2° from the normal to the ac plane, with a harmonic mean of 19.1. Their density-of-states mass, with all bands and valleys, is 17.4 mₑ. At the edge's own wavevector, the next band lies 0.04 eV higher. Among the states within 0.1 eV of the edge, that vertical distance falls to zero.", "Holes, whose edge lies at the zone-boundary point k = (0, 0.5, 0): 3.82 mₑ along a, 47.3 at 15° from [011] and 150 at 3° from [01−1], with a harmonic mean of 10.3. Their density-of-states mass, with all bands and valleys, is 10.4 mₑ. At the edge's own wavevector, the next band lies 0.10 eV lower. Among the states within 0.1 eV of the edge, that vertical distance falls to zero.", "The remaining notes are on the crystal's structure and ground state.", "Its volume ends 9% smaller than in the measured structure from which it began. The calculation leaves out thermal and zero-point expansion."], "on_the_method": {"known_error": "We have no test on crystals of molecules or on bands as narrow as its electrons' and holes', whose masses depend strongly on the functional, and whose real carriers often hop as small polarons."}}, "run_times": {"this_property": ["r²SCAN+rVV10 single point with band energies, 6 runs (40 atoms, 3×3×3 k-mesh): from 5 s (bands at 1 k-point) to 39 s (bands at 294 k-points) on 16 vCPUs, summing to 2.5 min.", "BoltzTraP2, band interpolation and Boltzmann transport (40 atoms, 10 bands, 396 irreducible k-points): 5 s on 4 vCPUs (Intel Xeon).", "Together these used 41 vCPU-minutes."]}}